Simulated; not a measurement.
{"formula": "La3SnC", "space_group": "P-1", "property": "Bader charges", "method": {"name": "r²SCAN, with Bader's analysis of the density", "program": "our DFT code", "known_error": "In our tests on over 100 crystals, our DFT code's and VASP's mean charges of an element differed by 0.01 e in the median, and by about 0.3 e at most, in perchlorates, where our DFT code's match a calculation with all the electrons."}, "notes": ["Sites are numbered by element in the order of the structure's list, and are given only where an element's atoms differ by 0.05 e or more.", "A Bader charge is not an oxidation state: in a salt it's usually smaller, and in an alloy it also counts how the atoms share the space.", "Our own script averages the atoms' charges, and gives any maximum of the density on a bond between two like atoms of a non-metal or metalloid to those atoms.", "Electrons between the atoms, as in an electride, count as an atom's unless the density has a maximum there.", "The values leave out spin–orbit coupling."], "values": {"mean_charges_e": {"La": 1.07, "Sn": -1.88, "C": -1.33}, "charges_of_unlike_sites_e": {"La1": 0.92, "La2": 1.25, "La3": 1.05}, "mean_basin_volumes_Å3": {"La": 28.0, "Sn": 46.6, "C": 13.8}}, "structure": {"cell": {"a": 6.322, "b": 7.106, "c": 7.367, "alpha": 61.43, "beta": 85.17, "gamma": 84.68}, "sites": [["La", "2i", 0.1744, 0.1431, 0.1266], ["La", "2i", 0.2806, 0.1963, 0.5938], ["La", "2i", 0.3236, 0.6593, 0.1187], ["Sn", "2i", 0.2236, 0.6604, 0.653], ["C", "2i", 0.4565, 0.0388, 0.9034]], "relaxed_in": "r²SCAN", "starting_structure": "a calculated one from the Alexandria database"}, "ground_state": {"method": "r²SCAN", "program": "our DFT code", "energy_above_hull_meV_per_atom": 64, "magnetic_order": "none"}, "notes_on_the_results": {"notes": ["The remaining notes are on the crystal's structure and ground state.", "The crystal lies 64 meV per atom above another structure of this formula, one from the Materials Project in space group Pm-3m."]}, "run_times": {"this_property": ["Our DFT code, r²SCAN single point with Bader charges (10 atoms, 336 k-points): 20 s on 16 vCPUs (Intel Xeon)."]}}